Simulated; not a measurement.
{"material": "amorphous Al₂O₃ on monolayer MoTe₂", "family": "amorphous insulators on monolayer channels", "design": {"channel": "MoTe2", "host": "Al", "guest": null, "share": 0.2, "nitrogen": 0}, "what": "one periodic stack of amorphous Al₂O₃ and monolayer MoTe₂, with two interfaces", "formula": "Al68Mo12H8O106Te24", "method": "A stack is periodic, with one perfect trigonal prismatic sheet of 12 formula units between the two faces of a film of the insulator. The film was melted and quenched alone by the learned potential PET-MAD, with every mass set to 25 u, and four hydrogens on each face, which extra anions balance (two H₂O in an oxide). Restraints kept it within 21 Å, the anions apart, and each hydrogen on an anion near its face. That potential, with D3's dispersion, laid the sheet on the film and set the stack's height. Then r²SCAN+rVV10 relaxed its atoms for up to about eight steps at Γ, and r²SCAN at one other k-point lined up the sheet and the film's middle by the potentials at their atoms. The insulator's edges are medians over 6 cells of the glass alone, which PET-MAD quenched and r²SCAN relaxed. They are from PBE0 with 1/ε∞ of exact exchange, in one snapshot of PET-MAD's zero-point and 300 K vibrations. The sheet is cut from the 2H crystal, as r²SCAN+rVV10 relaxes that. Its edges are the free sheet's in HSE06, each moved as spin–orbit coupling moves r²SCAN's. The code is our DFT code, but for the crystal, the spin–orbit shifts and the glass's ε∞, which are VASP's.", "check_against_measurements": {"summary": "This method failed its check, against 20 barriers for holes by photoemission on MoS₂ and WS₂ of one or more layers. A change of insulator was 1.31 eV off (root mean square), where 0.5 was allowed and predicting no change gives 1.28. The values were 1.0 eV off, and the worst, one each of TiO₂ and ZnO, 2.5 eV. Three changes of channel on silica were 0.95 eV off, against 0.57. Six conduction edges by internal photoemission were from 0.4 eV too low to 1.4 eV too high. These figures are from before hydrogen was tethered to the anions in the melt. The channel's gap, which the barrier for electrons subtracts, is unchecked, as are the density, the permittivity and the bonds.", "properties": {}}, "caveats": ["The barriers rest on the dipoles of the film's faces, which the potential and the assumed amount of hydrogen set, and the standard errors leave that out. The potential feels no long-range field, and nothing keeps a film unpolarised. So a stack's barriers are for the film's middle, between faces whose own can differ by 2 eV. An insulator that is grown on a sheet may meet it quite differently, and its screening of the sheet's gap isn't included.", "A stack has a gap if r²SCAN gives it over 0.3 eV at its one k-point. The others are averaged in, and the mean is unsound if they are the majority.", "By our own rule, a cell is partly crystallised if its cations' strongest Bragg peak is over half a perfect crystal's. Glassy ones have 0.15 to 0.4 of it, and some lie between.", "The hybrid's gaps of these glasses can miss those of real films by about 2 eV either way. Silica's is 9.9 eV against a measured 8.9 (Afanas'ev and Stesmans, 2000).", "The quick quench leaves defects in some films, such as molecules of water, or silicon with under four anions."], "this_stack": {"electron_barrier_ev": 1.431, "hole_barrier_ev": 4.446, "r2scan_gap_at_one_k_point_ev": 1.522}, "mean_of_all_stacks": {"electron_barrier_ev": 1.482, "hole_barrier_ev": 4.395, "percent_with_a_gap": 100.0}, "partly_crystallised": false, "strongest_bragg_peak_of_the_cations": 0.169, "closest_pair_across_without_hydrogen": {"atoms": "Te–O", "angstrom": 3.02}, "hydrogens_on_no_anion": 0, "oxygens_with_two_or_more_hydrogens": 0, "quench_ps": 14.4, "structure_from_learned_potential": {"lattice_angstrom": [[12.271, 0.0, 0.0], [-6.135, 10.627, 0.0], [0.0, 0.0, 27.276]], "sites_fractional": [["Mo", 0.1413, 0.6614, 0.0581], ["Te", 0.8059, 0.3271, 0.9923], ["Te", 0.8079, 0.3272, 0.1241], ["Mo", 0.3097, 0.9937, 0.0578], ["Te", 0.9729, 0.6587, 0.9922], ["Te", 0.9742, 0.6609, 0.1239], ["Mo", 0.1402, 0.1601, 0.0575], ["Te", 0.8049, 0.8245, 0.992], ["Te", 0.8087, 0.8287, 0.1246], ["Mo", 0.3074, 0.4939, 0.0588], ["Te", 0.9734, 0.1599, 0.9919], ["Te", 0.972, 0.1612, 0.1224], ["Mo", 0.4742, 0.8273, 0.0584], ["Te", 0.1422, 0.4952, 0.9922], ["Te", 0.14, 0.4942, 0.1239], ["Mo", 0.472, 0.3253, 0.0604], ["Te", 0.1411, 0.9928, 0.9918], ["Te", 0.1412, 0.9912, 0.1215], ["Mo", 0.6401, 0.6614, 0.0598], ["Te", 0.3086, 0.3272, 0.993], ["Te", 0.304, 0.3253, 0.1248], ["Mo", 0.806, 0.9925, 0.0576], ["Te", 0.4746, 0.6603, 0.9931], ["Te", 0.4729, 0.6607, 0.1251], ["Mo", 0.6407, 0.16, 0.0585], ["Te", 0.3083, 0.827, 0.9916], ["Te", 0.3079, 0.8271, 0.1243], ["Mo", 0.8068, 0.4937, 0.0589], ["Te", 0.4754, 0.1626, 0.993], ["Te", 0.4745, 0.1585, 0.1248], ["Mo", 0.9723, 0.8254, 0.0574], ["Te", 0.6361, 0.4925, 0.9953], ["Te", 0.6406, 0.4939, 0.1255], ["Mo", 0.9742, 0.3288, 0.0575], ["Te", 0.6396, 0.9936, 0.9919], ["Te", 0.6412, 0.9932, 0.1243], ["O", 0.8624, 0.7915, 0.5234], ["Al", 0.7457, 0.1714, 0.5557], ["Al", 0.3478, 0.4789, 0.2822], ["Al", 0.8324, 0.8297, 0.3328], ["O", 0.7836, 0.9476, 0.3417], ["O", 0.394, 0.2748, 0.4469], ["O", 0.7404, 0.7075, 0.6494], ["Al", 0.612, 0.0734, 0.44], ["O", 0.5, 0.504, 0.3868], ["O", 0.4356, 0.2714, 0.3392], ["Al", 0.5106, 0.3457, 0.7843], ["O", 0.0655, 0.1758, 0.301], ["Al", 0.3858, 0.9502, 0.3924], ["Al", 0.1981, 0.6945, 0.7221], ["Al", 0.9824, 0.3762, 0.7274], ["O", 0.4813, 0.689, 0.822], ["Al", 0.9205, 0.5425, 0.7022], ["Al", 0.4689, 0.543, 0.7956], ["Al", 0.2331, 0.8448, 0.8117], ["O", 0.1739, 0.1924, 0.3902], ["Al", 0.7672, 0.663, 0.748], ["Al", 0.3073, 0.1059, 0.6756], ["Al", 0.6318, 0.7916, 0.7961], ["Al", 0.0777, 0.91, 0.3077], ["O", 0.9034, 0.8071, 0.7342], ["Al", 0.092, 0.6298, 0.526], ["Al", 0.1853, 0.3312, 0.7679], ["O", 0.9756, 0.3359, 0.6632], ["Al", 0.7014, 0.302, 0.7646], ["O", 0.1981, 0.2037, 0.7853], ["O", 0.4865, 0.5168, 0.6567], ["O", 0.5753, 0.8031, 0.6641], ["O", 0.7459, 0.1332, 0.3987], ["O", 0.2956, 0.9579, 0.514], ["O", 0.398, 0.944, 0.7949], ["O", 0.3689, 0.6567, 0.4326], ["Al", 0.3908, 0.122, 0.3069], ["Al", 0.4883, 0.3535, 0.3937], ["Al", 0.5719, 0.279, 0.57], ["O", 0.5967, 0.3322, 0.7291], ["O", 0.8016, 0.6385, 0.8107], ["Al", 0.4675, 0.2054, 0.483], ["O", 0.6411, 0.4269, 0.414], ["Al", 0.8847, 0.6566, 0.518], ["O", 0.6264, 0.1451, 0.7785], ["O", 0.3439, 0.725, 0.7488], ["O", 0.146, 0.4357, 0.5994], ["O", 0.6859, 0.0954, 0.4972], ["O", 0.5106, 0.5027, 0.288], ["Al", 0.8853, 0.2813, 0.4098], ["O", 0.4888, 0.9364, 0.691], ["Al", 0.7152, 0.9629, 0.5107], ["Al", 0.4604, 0.3425, 0.2784], ["O", 0.0284, 0.7123, 0.6766], ["Al", 0.9772, 0.943, 0.5115], ["O", 0.6269, 0.1775, 0.5881], ["O", 0.9458, 0.0781, 0.4169], ["O", 0.4334, 0.4194, 0.7529], ["Al", 0.132, 0.7349, 0.6287], ["Al", 0.0594, 0.0298, 0.6156], ["O", 0.1402, 0.2051, 0.4914], ["Al", 0.3768, 0.4039, 0.6927], ["O", 0.3053, 0.7681, 0.3365], ["O", 0.1113, 0.512, 0.492], ["O", 0.8499, 0.3916, 0.7394], ["O", 0.2371, 0.7113, 0.8349], ["O", 0.2655, 0.4306, 0.3398], ["O", 0.2173, 0.8788, 0.5968], ["O", 0.5529, 0.8234, 0.5116], ["O", 0.8653, 0.4711, 0.6429], ["O", 0.8209, 0.6252, 0.5806], ["O", 0.3581, 0.5554, 0.5262], ["O", 0.1965, 0.9608, 0.8266], ["Al", 0.7408, 0.4342, 0.4631], ["Al", 0.5279, 0.7935, 0.4448], ["Al", 0.9465, 0.0472, 0.2622], ["Al", 0.8372, 0.044, 0.6283], ["O", 0.6882, 0.7593, 0.2895], ["O", 0.8732, 0.9184, 0.6053], ["O", 0.8005, 0.0196, 0.247], ["O", 0.5787, 0.6583, 0.4622], ["O", 0.9423, 0.9043, 0.2791], ["O", 0.4649, 0.1299, 0.6578], ["O", 0.9457, 0.2683, 0.4687], ["O", 0.9119, 0.5219, 0.5139], ["Al", 0.8654, 0.8559, 0.6762], ["Al", 0.2487, 0.2745, 0.4464], ["O", 0.6139, 0.9014, 0.7605], ["O", 0.0986, 0.7874, 0.2942], ["O", 0.2594, 0.7379, 0.6613], ["Al", 0.97, 0.4305, 0.6117], ["O", 0.8872, 0.018, 0.5068], ["O", 0.8874, 0.3218, 0.5586], ["Al", 0.4028, 0.7266, 0.3044], ["O", 0.3831, 0.2692, 0.6801], ["O", 0.2629, 0.7072, 0.5419], ["O", 0.4984, 0.916, 0.4196], ["O", 0.0801, 0.1015, 0.22], ["O", 0.2376, 0.8946, 0.4143], ["O", 0.7738, 0.5929, 0.469], ["Al", 0.07, 0.8556, 0.7163], ["O", 0.2686, 0.4245, 0.4357], ["Al", 0.9402, 0.3964, 0.4974], ["O", 0.7293, 0.6893, 0.3705], ["Al", 0.7633, 0.5403, 0.6367], ["O", 0.2198, 0.0614, 0.2978], ["O", 0.9932, 0.9037, 0.3634], ["O", 0.6236, 0.3257, 0.5072], ["O", 0.5063, 0.103, 0.8791], ["O", 0.2165, 0.0175, 0.7254], ["Al", 0.6923, 0.9053, 0.285], ["Al", 0.3716, 0.5391, 0.3892], ["Al", 0.6616, 0.5968, 0.4267], ["O", 0.1495, 0.7887, 0.7542], ["O", 0.4125, 0.18, 0.5462], ["Al", 0.4954, 0.1022, 0.8156], ["O", 0.016, 0.1517, 0.6261], ["Al", 0.4639, 0.8902, 0.7528], ["Al", 0.5921, 0.6313, 0.33], ["O", 0.7078, 0.0745, 0.6572], ["Al", 0.1034, 0.3146, 0.6459], ["Al", 0.4274, 0.799, 0.6472], ["O", 0.0019, 0.3144, 0.3688], ["O", 0.4326, 0.0266, 0.3363], ["Al", 0.2636, 0.5384, 0.4744], ["O", 0.0956, 0.9991, 0.5543], ["O", 0.8178, 0.9667, 0.6889], ["O", 0.2147, 0.3563, 0.6948], ["O", 0.6961, 0.9122, 0.4427], ["O", 0.5386, 0.4735, 0.8329], ["Al", 0.276, 0.5769, 0.5775], ["O", 0.0608, 0.7472, 0.502], ["Al", 0.526, 0.6675, 0.5225], ["O", 0.3487, 0.6098, 0.2606], ["O", 0.7657, 0.5258, 0.902], ["Al", 0.0568, 0.0294, 0.4045], ["O", 0.6204, 0.6856, 0.5723], ["O", 0.4728, 0.6693, 0.3472], ["Al", 0.169, 0.8859, 0.4695], ["O", 0.8375, 0.3759, 0.4414], ["O", 0.4591, 0.9192, 0.5988], ["O", 0.7588, 0.0402, 0.5717], ["Al", 0.6926, 0.5036, 0.8463], ["Al", 0.5345, 0.295, 0.672], ["Al", 0.254, 0.0349, 0.5663], ["O", 0.4569, 0.212, 0.2538], ["O", 0.7653, 0.8463, 0.8327], ["Al", 0.7868, 0.7539, 0.5836], ["Al", 0.5556, 0.0565, 0.6387], ["O", 0.029, 0.9232, 0.6638], ["Al", 0.3309, 0.8674, 0.5583], ["Al", 0.9884, 0.1574, 0.4765], ["Al", 0.3199, 0.6466, 0.8083], ["O", 0.4125, 0.1834, 0.7967], ["O", 0.0642, 0.5977, 0.5907], ["O", 0.0368, 0.3108, 0.7668], ["O", 0.4976, 0.1199, 0.4383], ["O", 0.4033, 0.6622, 0.6144], ["Al", 0.5582, 0.6663, 0.6353], ["O", 0.626, 0.6659, 0.7606], ["Al", 0.1186, 0.284, 0.3527], ["O", 0.0743, 0.9597, 0.4588], ["O", 0.6176, 0.3879, 0.62], ["O", 0.0674, 0.5441, 0.719], ["O", 0.7847, 0.5635, 0.7051], ["O", 0.5358, 0.8823, 0.2895], ["Al", 0.6642, 0.9438, 0.698], ["Al", 0.7899, 0.0143, 0.3975], ["O", 0.2305, 0.0982, 0.6215], ["Al", 0.1907, 0.174, 0.2683], ["Al", 0.2431, 0.0915, 0.7884], ["O", 0.3101, 0.3266, 0.2586], ["O", 0.6639, 0.3708, 0.8139], ["O", 0.2931, 0.4903, 0.7944], ["H", 0.5181, 0.9486, 0.3005], ["H", 0.1784, 0.7922, 0.3002], ["H", 0.0851, 0.0472, 0.195], ["H", 0.2259, 0.7025, 0.3488], ["H", 0.7743, 0.4559, 0.9127], ["H", 0.824, 0.7192, 0.8263], ["H", 0.8265, 0.9302, 0.8346], ["H", 0.427, 0.0829, 0.8936]]}, "structure_after_r2scan": {"lattice_angstrom": [[12.271, 0.0, 0.0], [-6.135, 10.627, 0.0], [0.0, 0.0, 27.276]], "sites_fractional": [["Mo", 0.0921, 0.6305, 0.0598], ["Te", 0.7558, 0.2927, 0.9921], ["Te", 0.7567, 0.2918, 0.1254], ["Mo", 0.2623, 0.9575, 0.0587], ["Te", 0.9256, 0.626, 0.9934], ["Te", 0.9229, 0.625, 0.1259], ["Mo", 0.0901, 0.1306, 0.058], ["Te", 0.7552, 0.79, 0.9918], ["Te", 0.7561, 0.7928, 0.126], ["Mo", 0.2602, 0.4594, 0.0587], ["Te", 0.9227, 0.1256, 0.9916], ["Te", 0.9223, 0.1261, 0.124], ["Mo", 0.4201, 0.789, 0.0589], ["Te", 0.0906, 0.4607, 0.9941], ["Te", 0.0897, 0.4583, 0.1236], ["Mo", 0.4179, 0.2874, 0.0598], ["Te", 0.0899, 0.9577, 0.9942], ["Te", 0.0903, 0.9573, 0.1204], ["Mo", 0.5894, 0.6291, 0.0596], ["Te", 0.2574, 0.293, 0.9919], ["Te", 0.2556, 0.2929, 0.1251], ["Mo", 0.7594, 0.9578, 0.0584], ["Te", 0.4239, 0.6261, 0.9922], ["Te", 0.4229, 0.6258, 0.1257], ["Mo", 0.5904, 0.1287, 0.0587], ["Te", 0.2572, 0.7914, 0.9918], ["Te", 0.2588, 0.7927, 0.1263], ["Mo", 0.7594, 0.4587, 0.0593], ["Te", 0.423, 0.1259, 0.993], ["Te", 0.4238, 0.1243, 0.1258], ["Mo", 0.917, 0.7865, 0.059], ["Te", 0.5868, 0.4576, 0.9956], ["Te", 0.5888, 0.4581, 0.1243], ["Mo", 0.9196, 0.2897, 0.0582], ["Te", 0.5895, 0.9586, 0.9936], ["Te", 0.5906, 0.9588, 0.1235], ["O", 0.8758, 0.8009, 0.5232], ["Al", 0.7544, 0.1773, 0.5542], ["Al", 0.3556, 0.4805, 0.2823], ["Al", 0.8388, 0.8345, 0.3331], ["O", 0.7896, 0.9521, 0.3415], ["O", 0.4029, 0.2852, 0.4487], ["O", 0.7524, 0.7141, 0.6489], ["Al", 0.615, 0.0828, 0.4382], ["O", 0.5088, 0.5074, 0.3865], ["O", 0.447, 0.2739, 0.3406], ["Al", 0.521, 0.3545, 0.7838], ["O", 0.0738, 0.1798, 0.3005], ["Al", 0.3739, 0.909, 0.3819], ["Al", 0.2096, 0.7032, 0.7217], ["Al", 0.9934, 0.3843, 0.727], ["O", 0.4909, 0.6961, 0.8212], ["Al", 0.9321, 0.5516, 0.7023], ["Al", 0.4779, 0.5506, 0.795], ["Al", 0.2433, 0.8532, 0.8117], ["O", 0.1828, 0.1991, 0.3903], ["Al", 0.7806, 0.6718, 0.7502], ["Al", 0.3185, 0.1145, 0.6754], ["Al", 0.6428, 0.7993, 0.7966], ["Al", 0.0847, 0.9161, 0.309], ["O", 0.9155, 0.8156, 0.7348], ["Al", 0.1033, 0.6375, 0.5259], ["Al", 0.1949, 0.3388, 0.7672], ["O", 0.9875, 0.3461, 0.6624], ["Al", 0.7119, 0.3108, 0.7639], ["O", 0.2098, 0.2126, 0.7847], ["O", 0.4958, 0.5248, 0.6555], ["O", 0.5867, 0.8112, 0.6641], ["O", 0.7531, 0.1396, 0.3982], ["O", 0.3078, 0.9673, 0.5133], ["O", 0.409, 0.9527, 0.7953], ["O", 0.3792, 0.6635, 0.4322], ["Al", 0.399, 0.1238, 0.3078], ["Al", 0.4996, 0.357, 0.3951], ["Al", 0.5848, 0.2903, 0.5716], ["O", 0.6071, 0.3418, 0.7289], ["O", 0.8115, 0.6434, 0.8129], ["Al", 0.4833, 0.2238, 0.4852], ["O", 0.6522, 0.4372, 0.4158], ["Al", 0.8978, 0.6664, 0.5182], ["O", 0.635, 0.1524, 0.7756], ["O", 0.3561, 0.7343, 0.7483], ["O", 0.1597, 0.4425, 0.5982], ["O", 0.6922, 0.0992, 0.4957], ["O", 0.5189, 0.5056, 0.2886], ["Al", 0.8923, 0.2881, 0.4094], ["O", 0.5011, 0.9455, 0.6909], ["Al", 0.7238, 0.969, 0.5094], ["Al", 0.4691, 0.3452, 0.2793], ["O", 0.0408, 0.7207, 0.6762], ["Al", 0.9902, 0.952, 0.5107], ["O", 0.6382, 0.1859, 0.5876], ["O", 0.9535, 0.0844, 0.4163], ["O", 0.4445, 0.4287, 0.7519], ["Al", 0.144, 0.7432, 0.6282], ["Al", 0.0698, 0.0372, 0.6153], ["O", 0.1463, 0.2096, 0.4908], ["Al", 0.3867, 0.4127, 0.692], ["O", 0.3177, 0.7653, 0.342], ["O", 0.1217, 0.5192, 0.4917], ["O", 0.8607, 0.3993, 0.7387], ["O", 0.2461, 0.7185, 0.8339], ["O", 0.2742, 0.4353, 0.3401], ["O", 0.2295, 0.8866, 0.5959], ["O", 0.5609, 0.8298, 0.5107], ["O", 0.8761, 0.4817, 0.6429], ["O", 0.8338, 0.6349, 0.5806], ["O", 0.3691, 0.5634, 0.5259], ["O", 0.2047, 0.9679, 0.8257], ["Al", 0.7543, 0.4454, 0.4644], ["Al", 0.537, 0.8015, 0.4441], ["Al", 0.9545, 0.0511, 0.2608], ["Al", 0.8472, 0.0509, 0.6276], ["O", 0.6947, 0.7625, 0.2902], ["O", 0.8846, 0.9264, 0.6049], ["O", 0.8079, 0.0222, 0.2466], ["O", 0.5889, 0.6633, 0.4623], ["O", 0.9495, 0.9083, 0.2798], ["O", 0.4769, 0.1399, 0.6575], ["O", 0.9523, 0.2741, 0.4684], ["O", 0.9235, 0.5304, 0.5135], ["Al", 0.8762, 0.8629, 0.6764], ["Al", 0.257, 0.2812, 0.4467], ["O", 0.6246, 0.9085, 0.7604], ["O", 0.1065, 0.7911, 0.3011], ["O", 0.2713, 0.7464, 0.6609], ["Al", 0.9769, 0.4381, 0.6114], ["O", 0.8956, 0.0224, 0.5055], ["O", 0.8961, 0.3292, 0.558], ["Al", 0.415, 0.7286, 0.3047], ["O", 0.3927, 0.2775, 0.6798], ["O", 0.2745, 0.7154, 0.5413], ["O", 0.504, 0.9227, 0.4178], ["O", 0.0878, 0.1024, 0.2197], ["O", 0.2445, 0.8832, 0.4142], ["O", 0.7891, 0.6046, 0.4686], ["Al", 0.0818, 0.8643, 0.7162], ["O", 0.2778, 0.4315, 0.4361], ["Al", 0.9506, 0.4041, 0.4969], ["O", 0.7386, 0.694, 0.3707], ["Al", 0.7749, 0.5529, 0.6377], ["O", 0.2274, 0.0651, 0.298], ["O", 0.0001, 0.9101, 0.3642], ["O", 0.6373, 0.3457, 0.5103], ["O", 0.5358, 0.121, 0.8771], ["O", 0.2276, 0.0259, 0.7251], ["Al", 0.7002, 0.9087, 0.2843], ["Al", 0.3819, 0.5431, 0.3897], ["Al", 0.6727, 0.6027, 0.4274], ["O", 0.1615, 0.7976, 0.7536], ["O", 0.4251, 0.1905, 0.5476], ["Al", 0.5079, 0.1119, 0.8149], ["O", 0.0265, 0.1594, 0.6259], ["Al", 0.476, 0.9002, 0.753], ["Al", 0.6011, 0.6333, 0.3307], ["O", 0.7193, 0.0825, 0.6567], ["Al", 0.1142, 0.3231, 0.6448], ["Al", 0.4393, 0.8081, 0.647], ["O", 0.0113, 0.3211, 0.3693], ["O", 0.4311, 0.0159, 0.3332], ["Al", 0.2741, 0.5465, 0.4745], ["O", 0.1075, 0.0085, 0.5539], ["O", 0.828, 0.9733, 0.6883], ["O", 0.2247, 0.3653, 0.6943], ["O", 0.7039, 0.9168, 0.4413], ["O", 0.5454, 0.4791, 0.8321], ["Al", 0.2875, 0.585, 0.5772], ["O", 0.0733, 0.756, 0.5025], ["Al", 0.5366, 0.6754, 0.5221], ["O", 0.354, 0.6115, 0.2622], ["O", 0.7551, 0.5193, 0.9053], ["Al", 0.0656, 0.0368, 0.4046], ["O", 0.6324, 0.696, 0.5719], ["O", 0.4839, 0.6745, 0.3481], ["Al", 0.182, 0.8919, 0.4686], ["O", 0.8485, 0.3856, 0.4412], ["O", 0.4705, 0.9282, 0.5986], ["O", 0.7692, 0.0474, 0.5706], ["Al", 0.6977, 0.5071, 0.8476], ["Al", 0.5447, 0.3048, 0.6722], ["Al", 0.2662, 0.0437, 0.5661], ["O", 0.4654, 0.2147, 0.2551], ["O", 0.7725, 0.8494, 0.8337], ["Al", 0.7989, 0.763, 0.5831], ["Al", 0.5672, 0.0659, 0.6385], ["O", 0.0392, 0.9301, 0.6636], ["Al", 0.3437, 0.8763, 0.5572], ["Al", 0.9951, 0.1635, 0.476], ["Al", 0.3298, 0.6544, 0.8079], ["O", 0.4231, 0.1917, 0.7965], ["O", 0.0766, 0.6044, 0.5906], ["O", 0.0458, 0.3166, 0.7662], ["O", 0.5267, 0.1554, 0.4401], ["O", 0.4157, 0.6725, 0.6135], ["Al", 0.5689, 0.6751, 0.6347], ["O", 0.639, 0.6747, 0.761], ["Al", 0.1262, 0.2885, 0.3521], ["O", 0.0886, 0.9679, 0.458], ["O", 0.6296, 0.3987, 0.6211], ["O", 0.0789, 0.5525, 0.7192], ["O", 0.798, 0.574, 0.7065], ["O", 0.5424, 0.8844, 0.2895], ["Al", 0.6757, 0.9526, 0.6981], ["Al", 0.7973, 0.0214, 0.3968], ["O", 0.2408, 0.1049, 0.6214], ["Al", 0.1985, 0.1767, 0.2672], ["Al", 0.2538, 0.0998, 0.7883], ["O", 0.319, 0.3292, 0.2594], ["O", 0.6739, 0.3786, 0.8133], ["O", 0.3022, 0.498, 0.7937], ["H", 0.5228, 0.9516, 0.2975], ["H", 0.1845, 0.8015, 0.2889], ["H", 0.0898, 0.0496, 0.1928], ["H", 0.2304, 0.7043, 0.3479], ["H", 0.7621, 0.448, 0.9153], ["H", 0.8365, 0.7236, 0.8293], ["H", 0.8308, 0.9353, 0.8417], ["H", 0.4732, 0.1214, 0.898]]}, "definitions": "The barrier for holes is the channel's valence edge less the insulator's, and that for electrons is the insulator's conduction edge less the channel's. By our own rule, the glass's valence edge passes over one filled level for every 20 anions, which in oxides usually puts it 0.2 to 0.7 eV under the highest, and with nitrogen can put it further. Its conduction edge passes over up to as many empty levels that are spread over fewer than ten atoms.", "run_times": ["r²SCAN and HSE06 on the channel in our DFT code, 2 runs (3 to 12 atoms): 17 to 235 s each on 16 vCPUs (AMD EPYC, Intel Xeon).", "melt, quench and vibrations of the glass with PET-MAD, 6 runs (125 atoms): 1,840 to 2,189 s each on 4 vCPUs (Intel Xeon).", "r²SCAN relaxation of the glass in our DFT code, 6 runs (125 atoms): 111 to 282 s each on 16 vCPUs (AMD EPYC, Intel Xeon).", "levels of the glass in our DFT code, once with HSE06 and twice with dielectric-dependent PBE0, 6 runs (125 atoms): 141 to 354 s each on 16 vCPUs (AMD EPYC, Intel Xeon).", "melt and quench of the film with PET-MAD, 16 runs (182 atoms): 1,233 to 3,356 s each on 4 vCPUs (AMD EPYC, Intel Xeon).", "relaxation of the sheet on the film with PET-MAD and D3, 16 runs (218 atoms): 474 to 2,019 s each on 4 vCPUs (AMD EPYC, Intel Xeon).", "r²SCAN+rVV10 relaxation of the stack in our DFT code, 16 runs (218 atoms): 85 to 176 s each on 16 vCPUs (AMD EPYC, Intel Xeon)."]}